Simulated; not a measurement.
{"formula": "Nb6BiSb", "space_group": "Pm-3", "property": "optical response and colour of a metal", "method": {"name": "r²SCAN", "program": "dft", "known_error": "In our tests on 21 metals, its reflectance near 633 nm missed the measured one by 4 percentage points in the median, but by 19 to 28 in copper, TiN and AuAl₂, and in an earlier test by 38 in VN."}, "notes": ["The spectrum is that of independent particles, without local fields or spin–orbit coupling. The free electrons' damping isn't calculated, but taken as 0.1 eV. The transitions between bands are smeared by 0.1 eV, and their lifetimes, which would smooth peaks and dips, are left out.", "A reflectance is a flat surface's at normal incidence, and the colour is that of its mirror reflection in daylight. They and ε are means over polarisations. The film is free-standing and has that mean ε, and the sunlight is AM1.5G. The sphere is far smaller than the wavelength, and a value for a range is a mean over photon energy.", "The lowest plasmon is taken as the first energy at which ε₁ rises through zero with an ε₂ under 2, or under 5 if that zero is sharp. The strongest peak of energy loss can lie far higher. Over 8 eV ε₁ often grazes zero, so the plasmon can be many eV wide, and another zero could have counted. Its energy hasn't been tested against measurement."], "structure": {"cell": {"a": 5.317}, "sites": [["Nb", "6f", 0.2529, 0, 0.5], ["Bi", "1a", 0, 0, 0], ["Sb", "1b", 0.5, 0.5, 0.5]], "relaxed_in": "r²SCAN", "starting_structure": "a guess, made by putting other elements into another crystal's structure, and relaxing or resizing it with learned potentials"}, "values": {"unscreened_plasma_energy_of_free_electrons_eV": 2.3, "lowest_plasmon_eV": 19.84, "interband_onset_eV": null, "reflectance_percent": {"450 nm": 55, "550 nm": 59, "633 nm": 56, "650 nm": 56}, "permittivity_at_633_nm": {"ε1": 6.8, "ε2": 29}, "interband_ε2": {"0.5 eV": 95, "0.75 eV": 56, "1 eV": 41, "1.25 eV": 37, "1.5 eV": 40, "2 eV": 29, "3 eV": 22, "5 eV": 9.1}, "colour_CIELAB": {"L*": 81, "a*": -3, "b*": 2, "C*": 3}, "sunlight_absorbed_by_an_opaque_piece_percent": 40, "daylight_through_a_10_nm_film_percent": 14, "absorption_of_a_small_sphere_in_water_um2_per_um3": {"400 to 700 nm": 9.9, "700 to 1350 nm": 3.6}, "mean_interband_ε2_from_800_to_2500_nm": 49}, "ground_state": {"method": "r²SCAN", "program": "dft", "energy_above_hull_meV_per_atom": 3, "magnetic_order": "none"}, "notes_on_the_results": {"notes": ["The mean ε₁ first rises through zero at 0.20 eV, but with an ε₂ of 212 that is too damped to count as a plasmon. The lowest zero that is sharp, or has little loss, is the plasmon at 19.84 eV.", "The mean ε₂ of the transitions between bands is already over 1 at 0.3 eV, the lowest energy that is looked at, so no onset is given. A clear window, in which it stays under 1 just above the plasmon, is looked for only where the plasmon lies under 5 eV.", "The absorption of a small sphere of it in water has no strong, clear peak between 0.5 and 5 eV, but rises to 58 μm² per μm³ by 5 eV. The sphere's plasmon needs ε₁ near −3.5 and a small ε₂."]}, "run_times": {"this_property": ["r²SCAN single point with independent-particle optics (8 atoms, 432 k-points, 131 bands, k·p interpolation between the k-points): 49 s on 4 vCPUs (AMD EPYC)."]}}